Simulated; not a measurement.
{"formula": "YZnPO", "space_group": "R-3m", "property": "band gap under pressure", "method": {"name": "r²SCAN, from cells of slightly less and more volume with the shape and atoms relaxed, at 0 K", "program": "dft", "known_error": "In our tests of r²SCAN on nine mostly stiff crystals without moments, the gap's dE/d ln V was on average 1.0 eV from the measured one and its dE/dP 7 meV per GPa, though a soft crystal's error per GPa can be many times that."}, "notes": ["The remaining notes are on the crystal's structure and ground state.", "The gap in r²SCAN is typically 20 to 30% too narrow, by our tests."], "caution": "The crystal's structure or ground state is in some doubt; see the notes after the results.", "structure": {"cell": {"a": 3.875, "c": 30.299}, "sites": [["Y", "6c", 0, 0, 0.1203], ["Zn", "6c", 0, 0, 0.3037], ["P", "6c", 0, 0, 0.3877], ["O", "6c", 0, 0, 0.1945]], "relaxed_in": "r²SCAN", "starting_structure": "a calculated one from the Materials Project"}, "values": {"gap_slope_with_pressure_meV_per_GPa": 12.4, "gap_slope_with_log_volume_eV": -1.34, "least_direct_gap_slope_with_log_volume_eV": -1.45, "hydrostatic_bulk_modulus_GPa": 108}, "ground_state": {"method": "r²SCAN", "program": "dft", "energy_above_hull_meV_per_atom": 0, "band_gap_eV": 1.56, "magnetic_order": "none"}, "notes_on_the_results": {"notes": ["With 2% less and more volume (steps of 0.02 in ln V), and the shape and atoms relaxed, the pressure changes by +2.26 and −2.07 GPa, which is a bulk modulus of 108 GPa. Each 1% of volume changes a by 0.31% and c by 0.37%.", "The r²SCAN gap changes by +27 meV when squeezed and by −27 meV when stretched, so dE/d ln V is −1.34 eV and dE/dP is 12.4 meV per GPa.", "The least direct gap changes by +27 meV when squeezed and by −31 meV when stretched, so its dE/d ln V is −1.45 eV and its dE/dP is 13.4 meV per GPa.", "The remaining notes are on the crystal's structure and ground state.", "Learned potentials relaxed some other structures of this formula and put them higher, and DFT didn't calculate them, so one may still be lower."]}, "run_times": {"this_property": ["r²SCAN relaxation in a fixed cell, 5 runs (8 atoms, 432 k-points): from 5 s (1 step) to 9 s (3 steps) on 16 vCPUs, summing to 38 s.", "r²SCAN single point with band energies, 3 runs (8 atoms, 100 k-points, bands at 41 k-points): 6 to 7 s each on 4 vCPUs (AMD EPYC), summing to 19 s.", "Together these used 11 vCPU-minutes."]}}